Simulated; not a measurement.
{"subject": "4H-SiC with Cd on 1.56% of the C sites (7.6×10²⁰ cm⁻³)", "series": ["Dopants on 1.56% of the C sites of 4H-SiC (7.6×10²⁰ cm⁻³)", "Cd on C in 4H-SiC"], "host": {"name": "4H-SiC", "space_group": "P6_3mc", "conventional_vectors_ang": {"a": [1.539, -2.665, 0.0], "b": [-3.078, 0.0, 0.0], "c": [0.0, 0.0, -10.077]}, "about": "Its lattice was relaxed beforehand in our DFT code, with r²SCAN.", "conduction_edge_at": "M", "valence_edge_at": "Γ"}, "cell": {"about": "One neutral dopant in a periodic cell with the undoped lattice, so the dopants form an ordered array, all of them substitutional, with no pairs, clusters or compensating defects. It doesn't show whether so much can be dissolved, or how much of it would be active in a real sample. In particular, one neutral dopant can't form a negative DX centre by taking another's electron.", "formula": "Si64C63Cd", "nearest_dopants_apart_ang": 10.1, "vectors_ang": [[0.0, 0.0, 10.077], [12.311, 0.0, 0.0], [-6.156, 10.662, 0.0]]}, "structure": {"method": "r²SCAN in VASP 6.6.1 (our patched build), on a k-mesh of 3×3×3, through Γ, with our own optimiser. PBEsol first relaxed 12 starts with no symmetry in a cell of 72 atoms: the dopant on each of the 2 distinct sites, and on the best one or two, with its neighbours moved out or in, with a bond broken in either of two ways, and shaken. r²SCAN then relaxed the lowest few there, each with the symmetry that it nearly had, and the best once more with no symmetry and a bond stretched. The lowest, and up to three others that might be lower at this concentration, were then relaxed in this cell. A form with less symmetry is taken only if it's lower by about 0.03 eV. In r²SCAN, a dopant whose valence differs from the replaced atom's began with a moment, and unless one is given lost it, or was lower without it. A hybrid's own relaxation, which wasn't run, might trap a carrier that this leaves free.", "site": "C 2b, beside 4 Si (hexagonal)", "point_group": "3m", "keeps_the_site's_symmetry": true, "dopant's_move_ang": 0.08, "bonds_ang": ["Si 2.252", "Si 2.284", "Si 2.284", "Si 2.284"], "moment_bohr_magnetons": 2.0, "the_replaced_atom's_bonds_ang": ["Si 1.883", "Si 1.883", "Si 1.883", "Si 1.895"], "atoms_near_the_dopant_ang": ["Cd 0.000 0.000 0.000", "Si 0.000 0.000 -2.252", "Si 1.833 1.058 0.861", "Si -1.832 1.058 0.861", "Si 0.000 -2.116 0.861", "C -1.572 2.722 0.072", "C 1.572 -2.722 0.072", "C 3.143 0.000 0.072", "C 1.571 2.722 0.072", "C -3.143 0.000 0.072", "C -1.572 -2.722 0.072", "C 1.603 0.926 -2.554", "C -1.603 0.926 -2.554", "C 0.000 -1.851 -2.554", "C 1.586 0.916 2.686", "C 0.000 -1.831 2.686", "C -1.586 0.916 2.686", "Si -1.549 2.660 -1.831", "Si 1.529 -2.672 -1.831", "Si 3.078 0.012 -1.831", "Si 1.549 2.660 -1.831", "Si -3.078 0.012 -1.831", "Si -1.529 -2.672 -1.831", "Si 0.000 3.558 0.701", "Si 3.081 -1.779 0.701", "Si -3.081 -1.779 0.701", "Si 1.551 -0.895 3.229", "Si 0.000 1.791 3.229", "Si -1.551 -0.895 3.229"], "other_forms": [{"energy_over_it_eV": 0.32, "site": "C 2a, beside 4 Si (quasi-cubic)", "point_group": "3m", "keeps_the_site's_symmetry": true, "dopant's_move_ang": 0.03, "bonds_ang": ["Si 2.260", "Si 2.271", "Si 2.271", "Si 2.271"]}]}, "lattice_strain": {"method": "r²SCAN in VASP 6.6.1 (our patched build): the doped cell's stress, less the undoped cell's and corrected for the plane waves' cutoff and the forces left on its atoms, over the host's stiffness. This is the strain that would free the cell, to first order, averaged over the dopant's orientations. It includes the free carriers' own effect. The bands below are at the undoped lattice, and the gap's further change is the undoped host's under this strain, in r²SCAN.", "known_error": "Against measured lattices, for 17 dopants in Si, Ge, diamond, GaAs, GaSb and two oxides, the median error in the strain over the dopants' density was 0.25 Å³, or 9%, with every sign right, which passed our check. In those oxides, Nb's in SrTiO₃ was 1% too large, and Sn's in In₂O₃ 37% too small. It has no layered host.", "mean_linear_strain_percent": 0.515, "by_axis_percent": {"across c": 0.425, "along c": 0.695}, "linear_strain_over_the_dopants'_density_ang3": 6.81, "gap's_further_change_eV": -0.024}, "bands": {"method": "Each method is a self-consistent run in VASP 6.6.1 (our patched build) on the structure above, with a Gaussian smearing of 0.08 eV and no spin–orbit coupling. Our own script unfolds its orbitals by projecting them on the host's Bloch states. A doped cell's band edge is where most of the weight of the host's edge state has gone, so the dopant's own states may lie in the gap beyond it. Where the dopant splits degenerate states, an edge or valley is the mean of those that fold onto one k-point of the cell. Changes are from the same cell with no dopant, and an edge's own shift is against the mean potential at the cores of the host's atoms beyond the dopant's neighbours. A share on an atom is that of the weight within all the atoms' spheres. Carriers count as free where over half of their orbital (or 35%, if that gives a whole number of them) lies on the host's few states nearest the edge, or nearly all on its nearest dozen, and the edge itself holds some. Two filled orbitals that share one such state evenly count as one. The plane waves reach 430 eV, with the PAW files C_GW, Cd_GW and Si_GW. The array folds host states near the valence edge onto each other, and the dopant's self-consistent potential mixes them. The scattering potential is the root-mean-square matrix element between those that first become nearly level, about 0.14 eV from the edge and 0.59 Å⁻¹ apart, times the cell's volume. Where a second band is nearly level at the same wavevector, the mean includes the element with it too, which may be zero by symmetry. In the Born approximation the rate of scattering between them goes as its square. It isn't a mobility, and says nothing of scattering between other states. It's left out where the dopant mixes them strongly with further levels. Levels are from the doped cell's valence edge, and their ranges are over the k-points that were run. The dopant's own are the states with over a quarter of their weight on it, within the energies that were looked at.", "known_error": "Which of a dopant's carriers are bound, and its own levels, weren't checked against measurements, and one dopant in a cell can't be a mixture of charge states. Mo on 6.25% of In₂O₃'s In sites has no free electrons here in HSE06, though measured Mo-doped films have 2 to 5×10²⁰ cm⁻³. In our tests on F in ZnO and Al in Si, a cutoff of 620 eV with finer grids moved the meta-GGAs' change of gap, Fermi level and mass by at most 1%. For Al in 54 atoms of Si, a finer k-mesh moved HSE06's by 3%, 1% and under 1%. The array's shape matters. For 147 dopants in two shapes of cell, scaled to one concentration, r²SCAN's change of gap differed by a median of 0.012 eV (28% of it), and for one in ten by over 0.04 eV, or more than its own size.", "HSE06, a screened hybrid": {"k_mesh": "2×2×2, shifted off Γ", "spin": "It was started with a moment, and the array's moments are all parallel. An edge's level is the two spins' mean.", "outcome": "It gives no free carriers.", "moment_bohr_magnetons": {"cell": 2.0, "in_the_dopant's_sphere": 0.41, "in_its_neighbours'": 0.44}, "undoped_gap_eV": 3.136, "gap_change_eV": 0.157, "conduction_edge": {"shift_eV": 0.052, "weight_kept_percent": 89, "on_the_dopant_percent": 3.3, "split_in_the_minority_spin_between": [{"shift_eV": 0.008, "weight_percent": 19}, {"shift_eV": 0.078, "weight_percent": 63}], "minority_spin_over_majority_eV": 0.032}, "valence_edge": {"shift_eV": -0.104, "weight_kept_percent": 87, "on_the_dopant_percent": 0.4, "split_in_the_majority_spin_between": [{"shift_eV": -0.113, "weight_percent": 87}, {"shift_eV": 1.889, "weight_percent": 7}], "minority_spin_over_majority_eV": 0.018}, "gap_between_the_cell's_filled_and_empty_bands_at_the_k_points_run_eV": 0.683, "valence_band_at_the_level_that_one_hole_for_each_dopant_would_reach": {"slope_over_the_undoped_band's": 0.92, "at_each_pair_of_k_points": [0.94, 0.9], "with_only_the_seven_nearest_put_down_to_the_array": 0.91, "with_the_array's_own_slowing": 0.82, "weight_kept_percent": 86, "on_the_dopant_percent": 0.3, "on_the_replaced_atom_when_undoped_percent": 1.2}, "scattering_potential_for_holes_eV_ang3": 97.0, "impurity_bands_in_the_gap": [{"spin": "majority", "range_at_its_few_k_points_eV": [1.47, 1.99], "on_the_dopant_percent": 29, "on_its_neighbours_percent": 29, "can_hold_electrons": 3}, {"spin": "minority", "range_at_its_few_k_points_eV": [1.83, 1.93], "on_the_dopant_percent": 28, "on_its_neighbours_percent": 30, "can_hold_electrons": 1}, {"spin": "minority", "range_at_its_few_k_points_eV": [2.68, 3.19], "on_the_dopant_percent": 28, "on_its_neighbours_percent": 29, "can_hold_electrons": 1}, {"spin": "minority", "range_at_its_few_k_points_eV": [3.07, 3.19], "on_the_dopant_percent": 28, "on_its_neighbours_percent": 29, "can_hold_electrons": 1}], "dopant's_own_levels": [{"shell": "p", "spin": "majority", "range_at_its_few_k_points_eV": [1.5, 1.99], "on_the_dopant_percent": 29}, {"shell": "p", "spin": "minority", "range_at_its_few_k_points_eV": [1.88, 1.93], "on_the_dopant_percent": 28}, {"shell": "p", "spin": "minority", "range_at_its_few_k_points_eV": [3.07, 3.18], "on_the_dopant_percent": 27}], "energies_looked_at_eV": [-1.1, 6.8], "notes": ["The cell's own gap is narrower than that between these edges, since other states lie between them.", "Its k-mesh is too coarse to give a wide band's mean level or filling, and may part one such band into several entries."]}, "r²SCAN, a meta-GGA": {"k_mesh": "4×4×4, shifted off Γ", "spin": "It was started with a moment, and the array's moments are all parallel. An edge's level is the two spins' mean.", "outcome": "It gives no free carriers.", "moment_bohr_magnetons": {"cell": 2.0, "in_the_dopant's_sphere": 0.39, "in_its_neighbours'": 0.43}, "undoped_gap_eV": 2.605, "gap_change_eV": 0.158, "conduction_edge": {"shift_eV": 0.057, "weight_kept_percent": 87, "on_the_dopant_percent": 3.5, "split_in_the_minority_spin_between": [{"shift_eV": -1.05, "weight_percent": 8}, {"shift_eV": 0.027, "weight_percent": 17}, {"shift_eV": 0.079, "weight_percent": 63}], "minority_spin_over_majority_eV": 0.034}, "valence_edge": {"shift_eV": -0.101, "weight_kept_percent": 87, "on_the_dopant_percent": 0.5, "split_in_the_majority_spin_between": [{"shift_eV": -0.109, "weight_percent": 87}, {"shift_eV": 1.769, "weight_percent": 7}], "minority_spin_over_majority_eV": 0.017}, "gap_between_the_cell's_filled_and_empty_bands_at_the_k_points_run_eV": 0.298, "valence_band_at_the_level_that_one_hole_for_each_dopant_would_reach": {"slope_over_the_undoped_band's": 0.92, "at_each_pair_of_k_points": [0.94, 0.91], "with_only_the_seven_nearest_put_down_to_the_array": 0.91, "with_the_array's_own_slowing": 0.82, "weight_kept_percent": 85, "on_the_dopant_percent": 0.3, "on_the_replaced_atom_when_undoped_percent": 1.2}, "scattering_potential_for_holes_eV_ang3": 95.0, "impurity_bands_in_the_gap": [{"spin": "majority", "mean_eV": 1.6, "range_eV": [1.36, 1.87], "filled_percent": 100, "on_the_dopant_percent": 29, "on_its_neighbours_percent": 28, "can_hold_electrons": 3}, {"spin": "minority", "mean_eV": 1.75, "range_eV": [1.66, 1.8], "filled_percent": 100, "on_the_dopant_percent": 27, "on_its_neighbours_percent": 29, "can_hold_electrons": 1}, {"spin": "minority", "mean_eV": 2.44, "range_eV": [2.17, 2.66], "filled_percent": 0, "on_the_dopant_percent": 28, "on_its_neighbours_percent": 29, "can_hold_electrons": 2}], "dopant's_own_levels": [{"shell": "p", "lies": "in the gap", "spin": "majority", "mean_eV": 1.6, "range_eV": [1.37, 1.87], "filled_percent": 100, "on_the_dopant_percent": 29}, {"shell": "p", "lies": "in the gap", "spin": "minority", "mean_eV": 1.75, "range_eV": [1.67, 1.8], "filled_percent": 100, "on_the_dopant_percent": 27}, {"shell": "p", "lies": "in the gap", "spin": "minority", "mean_eV": 2.44, "range_eV": [2.18, 2.66], "filled_percent": 0, "on_the_dopant_percent": 28}], "energies_looked_at_eV": [-1.1, 6.2], "notes": ["The cell's own gap is narrower than that between these edges, since other states lie between them."]}, "TASK, a meta-GGA made for band gaps": {"k_mesh": "4×4×4, shifted off Γ", "spin": "It was started with a moment, and the array's moments are all parallel. An edge's level is the two spins' mean.", "outcome": "It gives no free carriers.", "moment_bohr_magnetons": {"cell": 2.0, "in_the_dopant's_sphere": 0.43, "in_its_neighbours'": 0.46}, "undoped_gap_eV": 2.955, "gap_change_eV": 0.154, "conduction_edge": {"shift_eV": 0.052, "weight_kept_percent": 88, "on_the_dopant_percent": 3.8, "split_in_the_minority_spin_between": [{"shift_eV": -1.23, "weight_percent": 8}, {"shift_eV": 0.004, "weight_percent": 20}, {"shift_eV": 0.089, "weight_percent": 63}], "minority_spin_over_majority_eV": 0.045}, "valence_edge": {"shift_eV": -0.103, "weight_kept_percent": 87, "on_the_dopant_percent": 0.4, "split_in_the_majority_spin_between": [{"shift_eV": -0.113, "weight_percent": 87}, {"shift_eV": 1.935, "weight_percent": 7}], "minority_spin_over_majority_eV": 0.02}, "gap_between_the_cell's_filled_and_empty_bands_at_the_k_points_run_eV": 0.428, "valence_band_at_the_level_that_one_hole_for_each_dopant_would_reach": {"slope_over_the_undoped_band's": 0.92, "at_each_pair_of_k_points": [0.94, 0.91], "with_only_the_seven_nearest_put_down_to_the_array": 0.91, "with_the_array's_own_slowing": 0.82, "weight_kept_percent": 85, "on_the_dopant_percent": 0.3, "on_the_replaced_atom_when_undoped_percent": 1.2}, "scattering_potential_for_holes_eV_ang3": 99.0, "impurity_bands_in_the_gap": [{"spin": "majority", "mean_eV": 1.75, "range_eV": [1.52, 2.04], "filled_percent": 100, "on_the_dopant_percent": 30, "on_its_neighbours_percent": 27, "can_hold_electrons": 3}, {"spin": "minority", "mean_eV": 1.92, "range_eV": [1.83, 1.97], "filled_percent": 100, "on_the_dopant_percent": 29, "on_its_neighbours_percent": 29, "can_hold_electrons": 1}, {"spin": "minority", "mean_eV": 2.74, "range_eV": [2.47, 2.97], "filled_percent": 0, "on_the_dopant_percent": 30, "on_its_neighbours_percent": 28, "can_hold_electrons": 2}], "dopant's_own_levels": [{"shell": "p", "lies": "in the gap", "spin": "majority", "mean_eV": 1.75, "range_eV": [1.52, 2.04], "filled_percent": 100, "on_the_dopant_percent": 30}, {"shell": "p", "lies": "in the gap", "spin": "minority", "mean_eV": 1.92, "range_eV": [1.84, 1.97], "filled_percent": 100, "on_the_dopant_percent": 29}, {"shell": "p", "lies": "in the gap", "spin": "minority", "mean_eV": 2.74, "range_eV": [2.48, 2.96], "filled_percent": 0, "on_the_dopant_percent": 30}], "energies_looked_at_eV": [-1.2, 6.6], "notes": ["The cell's own gap is narrower than that between these edges, since other states lie between them."]}, "LAK, a meta-GGA made for gaps and bonding": {"k_mesh": "4×4×4, shifted off Γ", "spin": "It was started with a moment, and the array's moments are all parallel. An edge's level is the two spins' mean.", "outcome": "It gives no free carriers.", "moment_bohr_magnetons": {"cell": 2.0, "in_the_dopant's_sphere": 0.42, "in_its_neighbours'": 0.45}, "undoped_gap_eV": 3.008, "gap_change_eV": 0.134, "conduction_edge": {"shift_eV": 0.034, "weight_kept_percent": 89, "on_the_dopant_percent": 3.3, "split_in_the_minority_spin_between": [{"shift_eV": -0.045, "weight_percent": 18}, {"shift_eV": 0.081, "weight_percent": 71}], "minority_spin_over_majority_eV": 0.041}, "valence_edge": {"shift_eV": -0.1, "weight_kept_percent": 87, "on_the_dopant_percent": 0.4, "split_in_the_majority_spin_between": [{"shift_eV": -0.109, "weight_percent": 87}, {"shift_eV": 1.818, "weight_percent": 8}], "minority_spin_over_majority_eV": 0.019}, "gap_between_the_cell's_filled_and_empty_bands_at_the_k_points_run_eV": 0.519, "valence_band_at_the_level_that_one_hole_for_each_dopant_would_reach": {"slope_over_the_undoped_band's": 0.91, "at_each_pair_of_k_points": [0.94, 0.9], "with_only_the_seven_nearest_put_down_to_the_array": 0.9, "with_the_array's_own_slowing": 0.82, "weight_kept_percent": 85, "on_the_dopant_percent": 0.3, "on_the_replaced_atom_when_undoped_percent": 1.2}, "scattering_potential_for_holes_eV_ang3": 94.0, "impurity_bands_in_the_gap": [{"spin": "majority", "mean_eV": 1.69, "range_eV": [1.42, 1.92], "filled_percent": 100, "on_the_dopant_percent": 30, "on_its_neighbours_percent": 28, "can_hold_electrons": 3}, {"spin": "minority", "mean_eV": 1.91, "range_eV": [1.84, 1.96], "filled_percent": 100, "on_the_dopant_percent": 28, "on_its_neighbours_percent": 30, "can_hold_electrons": 1}, {"spin": "minority", "mean_eV": 2.74, "range_eV": [2.48, 2.96], "filled_percent": 0, "on_the_dopant_percent": 29, "on_its_neighbours_percent": 30, "can_hold_electrons": 2}], "dopant's_own_levels": [{"shell": "p", "lies": "in the gap", "spin": "majority", "mean_eV": 1.68, "range_eV": [1.43, 1.91], "filled_percent": 100, "on_the_dopant_percent": 30}, {"shell": "p", "lies": "in the gap", "spin": "minority", "mean_eV": 1.91, "range_eV": [1.85, 1.96], "filled_percent": 100, "on_the_dopant_percent": 28}, {"shell": "p", "lies": "in the gap", "spin": "minority", "mean_eV": 2.74, "range_eV": [2.49, 2.95], "filled_percent": 0, "on_the_dopant_percent": 29}], "energies_looked_at_eV": [-1.2, 6.6], "notes": ["The cell's own gap is narrower than that between these edges, since other states lie between them."]}, "agreement": "The methods agree on the number of free carriers. At the undoped lattice the gap widens in HSE06, r²SCAN, TASK and LAK."}, "run_times": ["PBEsol relaxation of a doped cell in VASP, 12 runs (72 atoms): 140 to 523 s each on 8 vCPUs (AMD EPYC, Intel Xeon).", "r²SCAN relaxation of a doped cell in VASP, 6 runs (72 to 128 atoms): 737 to 4,324 s each on 32 vCPUs (AMD EPYC).", "r²SCAN bands of the doped cell in VASP, 2 runs (128 atoms): 997 to 1,886 s each on 32 vCPUs (AMD EPYC).", "r²SCAN stress of the doped cell in VASP (128 atoms): 2,108 s on 32 vCPUs (AMD EPYC).", "r²SCAN stress of the undoped cell in VASP (128 atoms): 677 s on 32 vCPUs (AMD EPYC).", "r²SCAN bands of the undoped cell in VASP (128 atoms): 928 s on 32 vCPUs (AMD EPYC).", "TASK bands of the doped cell in VASP (128 atoms): 2,753 s on 32 vCPUs (Intel Xeon).", "TASK bands of the undoped cell in VASP (128 atoms): 501 s on 32 vCPUs (Intel Xeon).", "LAK bands of the doped cell in VASP (128 atoms): 1,906 s on 32 vCPUs (AMD EPYC).", "LAK bands of the undoped cell in VASP (128 atoms): 839 s on 32 vCPUs (AMD EPYC).", "HSE06 bands of the doped cell in VASP (128 atoms): 14,450 s on 32 vCPUs (AMD EPYC).", "HSE06 bands of the undoped cell in VASP (128 atoms): 6,507 s on 32 vCPUs (AMD EPYC)."]}